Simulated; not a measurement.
{"material": "amorphous SiO₂/largely crystalline HfO₂ with an oxide layer of 75% Ta and 25% Pm", "family": "dipole layers between amorphous silica and largely crystalline hafnia", "design": {"dopant": "Pm", "codopant": "Ta", "share": 75}, "added_cations_1e14_per_cm2": {"Pm": 1.81, "Ta": 5.44}, "method": "Learned potentials made this structure. NEP89 quenched the two films, and PET-MAD relaxed them, and then, with every mass set to 25 u, melted the middle of the stack at 5000 K, held it at 3200 K for 4.5 ps, cooled it to 1400 K in 9 ps and then to 100 K, and relaxed it. r²SCAN in our DFT code at 500 eV (PAW, Γ point, dipole correction) then relaxed it for up to 12 steps, towards 0.12 eV/Å. Atoms tagged 0 stayed where the potentials put them, and those tagged 2 moved as one body. The undoped stacks' and crystalline oxides' values were calculated beforehand in our DFT code, with the same PAW files. A threshold shift is the vacuum step of a blank, which is the same stack with a layer of HfO₂, less this stack's. The learned potential is poor for open 4f shells, so it melted La in place of Pm, and only the DFT relaxation tells the two apart. There Pm is trivalent, with its 4f electrons held in the core, so their levels are left out of the gap.", "check_against_measurements": "This method missed its check: for six elements, differences between mean shifts were 0.32 V off, where 0.25 was allowed and predicting no change gives 0.44. That supports a large change's direction, and not its size. The other quantities are unchecked. No measured shift was compared for Pm.", "limits": "There is no silicon channel, gate metal or fixed charge, and the layer was put at the interface by hand. The potentials have no explicit long-range electrostatics. PET-MAD's energies favour large dipoles more than r²SCAN's do, so it probably exaggerates differences between layers. The slab's free faces can set its gap. The melt's height is fixed by an assumed volume for each oxide, which the added thickness mostly repeats.", "note": "This is one small glass. Its step scatters from glass to glass by 0.6 to 1.2 V, depending on the layer, so only the mean of many is a prediction. A state's shares are as our DFT code divides it among the atoms, and another division would give other shares.", "caution": "Some of these results are doubtful; see the notes after them.", "zero_of_the_shifts": "The blank only adds HfO₂ to HfO₂, which should shift nothing, yet its vacuum step lies 0.26 ± 0.05 V from that of the stack with no layer, for an unknown cause. So the zero of these shifts is unsure by about that much, and those from the blank were mostly more negative than the measured ones. This layer's mean shift is negative from the blank and positive from the stack with no layer, so the calculation doesn't show which way it moves a threshold.", "threshold_shift_of_all_cells_V": {"mean": -0.23, "standard_error": 0.068, "cells": 128, "mean_from_the_stack_with_no_layer": 0.035}, "r2SCAN": {"vacuum_step_hafnia_less_silica_eV": -2.205, "slab_gap_eV": 4.011, "highest_filled_state_shares": {"O": 0.95, "Si": 0.03, "Hf": 0.0, "Ta": 0.0, "Pm": 0.01}, "lowest_empty_state_shares": {"O": 0.4, "Si": 0.0, "Hf": 0.6, "Ta": 0.0, "Pm": 0.0}, "threshold_shift_V": 0.509, "largest_force_left_eV_per_angstrom": 5.223, "dopants": {"Pm": {"effective_coordination_number": 6.24, "oxygen_bond_angstrom": 2.402, "share_of_its_oxygens_on_Si": 0.43, "share_of_its_oxygens_on_Hf": 0.36}, "Ta": {"effective_coordination_number": 4.92, "oxygen_bond_angstrom": 1.923, "share_of_its_oxygens_on_Si": 0.35, "share_of_its_oxygens_on_Hf": 0.38}}, "Si_O_Si_bridges": 41, "oxygens_on_one_Si": 14, "O_O_bonds": 0}, "structure_from_the_learned_potentials": {"cell_angstrom": [10.5, 10.5, 30.0], "elements": "O O O O O Si Si O O O O O O O Si O O Si O O O Si Si Si Si O O Si O O O Si O Si O O O O O O O Si O O O Si O Si O O Si Si O O Si O Si O O Si Si O O O Si O Si O O Si O Si O O O O Hf Hf O Hf Hf O O O O O O O O Hf O O Hf Hf O Hf O Hf Hf O O O Hf O Hf Hf O Hf O Hf O O O O Hf O Hf Hf O Hf O Hf O Hf O O O O O O O O O O O O O O O Hf Hf Hf O O O Ta O O O O Ta O Ta O O Pm O O O O Ta O O Ta O O O Pm Ta O", "tags": "00010000110000011110000101110100111110010010011010111110110100111001111021121221221111122221212221111121122211212212122211121112221211222121211211111111111111111111111111", "positions_angstrom": [[8.595, 2.858, 5.46], [7.49, 2.323, 7.77], [4.572, 2.184, 8.054], [5.206, 5.946, 11.008], [8.938, 7.068, 8.711], [7.246, 3.088, 6.361], [4.482, 1.883, 6.465], [7.182, 4.684, 6.643], [8.407, 3.662, 12.423], [1.985, 9.339, 10.636], [0.291, 10.341, 8.124], [3.583, 8.041, 6.008], [9.866, 8.601, 6.418], [5.073, 6.066, 6.572], [10.054, 2.414, 6.062], [10.497, 4.828, 11.688], [2.307, 5.974, 12.379], [4.988, 1.687, 9.576], [5.37, 3.168, 10.208], [5.875, 2.416, 5.781], [7.478, 7.368, 6.61], [3.532, 6.531, 6.612], [8.811, 2.454, 8.692], [5.428, 7.581, 11.232], [6.568, 6.095, 7.146], [8.9, 3.662, 9.752], [4.415, 8.551, 10.414], [4.094, 2.479, 13.051], [2.935, 6.519, 8.132], [3.247, 4.544, 10.106], [10.207, 0.818, 5.724], [3.209, 9.513, 6.595], [4.454, 3.943, 12.417], [5.95, 6.286, 19.771], [0.812, 9.791, 12.961], [2.498, 2.39, 13.087], [8.983, 1.138, 9.581], [2.65, 5.409, 5.798], [6.499, 6.269, 8.767], [6.22, 0.788, 10.258], [4.184, 0.282, 6.22], [2.167, 3.931, 6.339], [1.184, 6.044, 9.858], [8.343, 9.506, 8.237], [10.048, 2.59, 7.672], [7.693, 6.776, 9.764], [4.901, 1.314, 12.352], [9.527, 10.202, 9.134], [8.185, 5.783, 10.902], [0.786, 3.398, 5.636], [4.635, 4.451, 10.864], [1.533, 2.733, 14.391], [9.919, 9.528, 10.543], [1.967, 0.949, 18.81], [1.0, 6.079, 11.488], [2.064, 4.099, 7.974], [3.332, 9.599, 9.791], [3.732, 0.682, 9.929], [1.741, 9.798, 6.0], [9.022, 4.443, 11.174], [8.673, 8.107, 7.442], [3.147, 9.31, 8.198], [0.307, 7.512, 11.802], [5.166, 7.628, 12.844], [0.648, 9.052, 11.498], [3.262, 2.797, 5.934], [2.335, 5.307, 9.044], [6.913, 7.914, 10.63], [6.372, 9.694, 12.641], [6.327, 0.622, 11.901], [2.18, 9.382, 15.792], [0.245, 10.005, 6.534], [3.615, 2.806, 24.474], [4.041, 4.162, 18.675], [2.23, 4.02, 15.142], [1.173, 2.805, 24.534], [8.494, 1.112, 20.393], [2.323, 4.555, 24.108], [8.823, 8.055, 22.52], [0.671, 9.927, 19.132], [10.234, 6.304, 23.01], [8.864, 9.81, 24.47], [4.433, 4.801, 16.213], [4.76, 6.01, 20.875], [2.213, 6.316, 17.01], [4.703, 9.776, 20.706], [10.266, 9.731, 17.098], [8.863, 2.809, 24.472], [6.422, 2.807, 24.527], [2.322, 1.055, 24.107], [6.102, 1.057, 22.709], [6.555, 4.882, 19.159], [7.569, 4.556, 24.101], [3.128, 4.56, 20.449], [1.173, 9.803, 24.533], [10.236, 2.806, 23.004], [8.825, 1.063, 22.516], [0.697, 2.734, 19.103], [3.272, 1.03, 20.427], [4.635, 2.846, 20.876], [2.189, 6.457, 20.419], [5.031, 10.371, 14.927], [2.322, 8.054, 24.11], [6.177, 5.162, 14.431], [0.334, 6.2, 18.91], [4.984, 6.307, 23.0], [6.098, 4.557, 22.71], [7.569, 8.056, 24.102], [2.294, 8.521, 18.596], [5.834, 2.817, 19.149], [3.575, 1.057, 22.522], [9.953, 8.449, 14.994], [6.422, 6.307, 24.525], [3.615, 9.809, 24.479], [8.63, 8.257, 20.414], [3.574, 8.061, 22.523], [3.277, 8.141, 20.36], [7.572, 1.057, 24.099], [0.851, 1.056, 22.718], [10.238, 9.804, 23.003], [5.828, 2.791, 17.136], [8.479, 4.577, 20.412], [9.881, 6.183, 20.768], [4.985, 2.806, 23.001], [7.699, 2.896, 15.109], [4.562, 7.709, 15.318], [9.899, 2.878, 20.865], [0.849, 4.557, 22.722], [1.175, 6.304, 24.54], [3.618, 6.307, 24.476], [7.378, 9.792, 20.661], [6.423, 9.808, 24.528], [2.085, 2.77, 20.599], [9.909, 1.147, 18.939], [8.82, 4.563, 22.517], [3.571, 4.561, 22.52], [8.864, 6.306, 24.481], [7.385, 2.874, 20.544], [0.85, 8.051, 22.721], [5.987, 9.846, 19.009], [4.984, 9.808, 23.004], [3.275, 8.161, 16.836], [7.627, 1.31, 12.552], [6.1, 8.058, 22.711], [7.058, 1.062, 18.886], [0.469, 10.002, 14.834], [9.926, 9.945, 20.858], [7.757, 8.725, 18.326], [10.259, 8.115, 19.24], [9.604, 6.757, 17.243], [5.938, 3.685, 15.453], [9.495, 0.674, 14.538], [5.853, 8.882, 14.367], [9.678, 4.442, 18.812], [0.024, 3.035, 13.934], [3.615, 1.0, 16.593], [5.205, 7.572, 19.072], [1.86, 2.86, 17.323], [1.653, 4.652, 18.917], [7.354, 6.645, 20.535], [2.787, 4.493, 17.117], [2.123, 9.783, 20.742], [7.358, 8.62, 15.507], [8.941, 8.4, 16.731], [4.574, 1.153, 18.894], [4.656, 2.577, 14.592], [1.57, 1.289, 15.172], [3.873, 5.877, 13.949], [8.754, 2.294, 13.728], [4.621, 9.527, 17.48]]}, "structure_after_r2SCAN": {"cell_angstrom": [10.5, 10.5, 30.0], "elements": "O O O O O Si Si O O O O O O O Si O O Si O O O Si Si Si Si O O Si O O O Si O Si O O O O O O O Si O O O Si O Si O O Si Si O O Si O Si O O Si Si O O O Si O Si O O Si O Si O O O O Hf Hf O Hf Hf O O O O O O O O Hf O O Hf Hf O Hf O Hf Hf O O O Hf O Hf Hf O Hf O Hf O O O O Hf O Hf Hf O Hf O Hf O Hf O O O O O O O O O O O O O O O Hf Hf Hf O O O Ta O O O O Ta O Ta O O Pm O O O O Ta O O Ta O O O Pm Ta O", "tags": "00010000110000011110000101110100111110010010011010111110110100111001111021121221221111122221212221111121122211212212122211121112221211222121211211111111111111111111111111", "positions_angstrom": [[8.595, 2.858, 5.46], [7.49, 2.323, 7.77], [4.572, 2.184, 8.054], [5.186, 5.904, 10.955], [8.938, 7.068, 8.711], [7.246, 3.088, 6.361], [4.482, 1.883, 6.465], [7.182, 4.684, 6.643], [8.192, 3.734, 12.352], [1.918, 9.298, 10.64], [0.291, 10.341, 8.124], [3.583, 8.041, 6.008], [9.866, 8.601, 6.418], [5.073, 6.066, 6.572], [10.054, 2.414, 6.062], [10.444, 4.785, 11.659], [2.257, 5.988, 12.35], [4.897, 1.67, 9.576], [5.263, 3.125, 10.263], [5.875, 2.416, 5.781], [7.478, 7.368, 6.61], [3.532, 6.531, 6.612], [8.811, 2.454, 8.692], [5.354, 7.535, 11.194], [6.568, 6.095, 7.146], [8.853, 3.668, 9.742], [4.341, 8.524, 10.41], [4.125, 2.481, 13.115], [2.935, 6.519, 8.132], [3.183, 4.533, 10.152], [10.207, 0.818, 5.724], [3.209, 9.513, 6.595], [4.405, 4.004, 12.52], [5.233, 6.489, 19.543], [0.593, 9.746, 12.913], [2.538, 2.247, 12.94], [8.999, 1.142, 9.584], [2.65, 5.409, 5.798], [6.499, 6.269, 8.767], [6.131, 0.725, 10.158], [4.184, 0.282, 6.22], [2.167, 3.931, 6.339], [1.148, 6.024, 9.83], [8.343, 9.506, 8.237], [10.048, 2.59, 7.672], [7.675, 6.808, 9.758], [5.04, 1.462, 12.333], [9.527, 10.202, 9.134], [8.196, 5.843, 10.898], [0.786, 3.398, 5.636], [4.567, 4.424, 10.92], [1.38, 2.64, 14.05], [9.842, 9.465, 10.515], [1.464, 1.041, 18.456], [0.948, 6.04, 11.456], [2.064, 4.099, 7.974], [3.265, 9.585, 9.795], [3.638, 0.677, 9.954], [1.741, 9.798, 6.0], [8.952, 4.461, 11.151], [8.673, 8.107, 7.442], [3.147, 9.31, 8.198], [0.227, 7.452, 11.773], [5.014, 7.538, 12.806], [0.559, 8.988, 11.463], [3.262, 2.797, 5.934], [2.335, 5.307, 9.044], [6.844, 7.912, 10.629], [6.178, 9.694, 12.584], [6.297, 0.591, 11.788], [1.78, 9.365, 15.664], [0.245, 10.005, 6.534], [2.911, 2.988, 24.222], [3.53, 4.278, 18.444], [1.968, 3.984, 14.793], [0.47, 2.987, 24.282], [7.901, 1.281, 20.13], [1.619, 4.736, 23.856], [8.119, 8.236, 22.268], [0.108, 10.091, 18.875], [9.531, 6.486, 22.758], [8.16, 9.991, 24.218], [4.127, 4.536, 16.091], [4.031, 6.295, 20.658], [2.046, 6.316, 16.302], [4.068, 9.921, 20.361], [9.863, 9.886, 16.872], [8.159, 2.991, 24.22], [5.718, 2.988, 24.275], [1.618, 1.236, 23.855], [5.399, 1.239, 22.457], [5.966, 5.087, 19.207], [6.865, 4.738, 23.849], [2.52, 4.702, 20.153], [0.47, 9.985, 24.281], [9.532, 2.988, 22.752], [8.122, 1.245, 22.264], [0.118, 2.923, 18.691], [2.726, 1.201, 20.078], [4.001, 2.997, 20.614], [1.447, 6.56, 20.245], [4.526, 10.32, 14.718], [1.618, 8.235, 23.858], [6.081, 5.361, 14.623], [-0.209, 6.374, 18.76], [4.28, 6.489, 22.748], [5.395, 4.739, 22.458], [6.866, 8.237, 23.85], [1.631, 8.416, 18.331], [5.314, 3.018, 18.824], [2.871, 1.239, 22.27], [9.509, 8.452, 14.893], [5.719, 6.489, 24.273], [2.912, 9.991, 24.227], [7.988, 8.448, 20.138], [2.87, 8.242, 22.271], [2.638, 8.223, 20.096], [6.868, 1.239, 23.847], [0.147, 1.237, 22.466], [9.534, 9.986, 22.751], [6.219, 3.44, 17.21], [7.904, 4.654, 20.185], [9.112, 6.414, 20.498], [4.281, 2.988, 22.749], [7.431, 2.846, 14.858], [4.234, 7.698, 15.221], [9.212, 3.047, 20.657], [0.145, 4.739, 22.47], [0.472, 6.486, 24.288], [2.914, 6.489, 24.224], [6.768, 10.03, 20.456], [5.719, 9.989, 24.276], [1.445, 2.946, 20.207], [9.388, 1.322, 18.712], [8.116, 4.744, 22.265], [2.868, 4.742, 22.268], [8.16, 6.488, 24.229], [6.746, 2.982, 20.304], [0.147, 8.233, 22.469], [5.493, 10.039, 18.763], [4.28, 9.989, 22.752], [2.95, 8.132, 16.727], [7.737, 1.148, 12.236], [5.396, 8.239, 22.459], [6.518, 1.233, 18.568], [0.113, 9.972, 14.737], [9.319, 10.104, 20.597], [7.21, 8.918, 18.132], [9.59, 8.302, 18.88], [9.197, 6.768, 17.019], [5.888, 3.818, 15.52], [9.214, 0.712, 14.511], [5.513, 8.9, 14.25], [9.234, 4.573, 18.646], [-0.089, 2.826, 13.46], [3.099, 0.904, 16.287], [4.352, 7.445, 18.596], [1.234, 3.016, 16.98], [1.2, 4.936, 18.452], [6.496, 7.147, 20.267], [2.345, 4.52, 16.766], [1.532, 9.922, 20.433], [6.964, 8.692, 15.454], [8.562, 8.467, 16.628], [4.047, 1.405, 18.543], [4.594, 2.528, 14.67], [1.282, 1.27, 14.943], [3.691, 5.857, 13.967], [8.563, 2.26, 13.526], [4.108, 9.657, 17.322]]}, "notes_on_the_results": {"known_limit": "Where our DFT code holds a lanthanide's 4f shell in the core, it uses pslibrary's PAW files with an added f projector. That projector was set by agreement with VASP, so a repeat in VASP isn't wholly independent. "}, "run_times": ["melt and quench of 2 cells with the learned potential PET-MAD, 64 runs (170 atoms): 2,063 to 6,745 s each on 4 vCPUs (AMD EPYC, Intel Xeon).", "r²SCAN relaxation in our DFT code, 128 runs (170 atoms): 132 to 729 s each on 16 vCPUs (AMD EPYC, Intel Xeon).", "HSE06 single point in our DFT code, 4 runs (170 atoms): 686 to 1,830 s each on 16 vCPUs (AMD EPYC, Intel Xeon)."]}